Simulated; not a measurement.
{"material": "amorphous SiO₂/largely crystalline HfO₂ with an oxide layer of 50% Ac and 50% Tl, at 3.6×10¹⁴ cations/cm²", "family": "thinner and thicker dipole layers between amorphous silica and largely crystalline hafnia", "design": {"dopant": "Ac", "codopant": "Tl", "share": 50, "cations": 4}, "added_cations_1e14_per_cm2": {"Ac": 1.81, "Tl": 1.81}, "method": "Learned potentials made this structure. NEP89 quenched the two films, and PET-MAD relaxed them, and then, with every mass set to 25 u, melted the middle of the stack at 5000 K, held it at 3200 K for 4.5 ps, cooled it to 1400 K in 9 ps and then to 100 K, and relaxed it. r²SCAN at 500 eV (PAW, Γ point, dipole correction) then relaxed it for up to 12 steps, towards 0.12 eV/Å. Atoms tagged 0 stayed where the potentials put them, and those tagged 2 moved as one body. The undoped stacks' and crystalline oxides' values were calculated beforehand in the DFT code, with the same PAW files. A threshold shift is the vacuum step of a blank, which is the same stack with a layer of HfO₂, less this stack's. The blank's layer has as many cations as this one. What HSE06 adds to the blank is taken from a blank with eight. No cell was tested for whether bonds still join the silica to the hafnia.", "check_against_measurements": "At this dose the method failed its check. With La, Al and Y, mean shifts from the blank were 0.165 V off, where predicting no shift gives 0.166, though the three came out in the measured order. From the stack with no layer, which wasn't the check's zero, they were 0.05 V off. The measured values were interpolated or scaled from other doses, and the other elements and quantities are unchecked at this one. No measured shift was compared for Ac. No measured shift was compared for Tl.", "limits": "There is no silicon channel, gate metal or fixed charge, and the layer was put at the interface by hand. The potentials have no explicit long-range electrostatics. PET-MAD's energies favour large dipoles more than r²SCAN's do, so it probably exaggerates differences between layers. The slab's free faces can set its gap. The melt's height is fixed by an assumed volume for each oxide, which the added thickness mostly repeats.", "note": "This is one small glass. Its step scatters from glass to glass by 0.6 to 1.2 V, depending on the layer, so only the mean of many is a prediction. A state's shares are as the DFT code divides it among the atoms, and another division would give other shares.", "zero_of_the_shifts": "The blank only adds HfO₂ to HfO₂, which should shift nothing, yet its vacuum step lies 0.21 ± 0.05 V from that of the stack with no layer, for an unknown cause. So the zero of these shifts is unsure by about that much, and those from the blank were mostly more negative than the measured ones.", "threshold_shift_of_all_cells_V": {"mean": -0.551, "standard_error": 0.073, "cells": 127, "mean_from_the_stack_with_no_layer": -0.332}, "r2SCAN": {"vacuum_step_hafnia_less_silica_eV": -2.035, "slab_gap_eV": 3.599, "highest_filled_state_shares": {"O": 0.95, "Si": 0.04, "Hf": 0.0, "Tl": 0.0, "Ac": 0.01}, "lowest_empty_state_shares": {"O": 0.4, "Si": 0.0, "Hf": 0.6, "Tl": 0.0, "Ac": 0.0}, "threshold_shift_V": 0.764, "largest_force_left_eV_per_angstrom": 0.116, "dopants": {"Ac": {"effective_coordination_number": 6.14, "oxygen_bond_angstrom": 2.543, "share_of_its_oxygens_on_Si": 0.55, "share_of_its_oxygens_on_Hf": 0.45}, "Tl": {"effective_coordination_number": 4.73, "oxygen_bond_angstrom": 2.847, "share_of_its_oxygens_on_Si": 0.64, "share_of_its_oxygens_on_Hf": 0.45}}, "Si_O_Si_bridges": 44, "oxygens_on_one_Si": 8, "O_O_bonds": 0}, "structure_from_the_learned_potentials": {"cell_angstrom": [10.5, 10.5, 28.0], "elements": "O O Si Si O O O O O Si O O O Si Si Si O O Si O Si O O Si O Si O Si O O O O O O O Si Si O Si O Si Si Si O O O Si Si O Si O O O O Si O O Si O O O O O O Si O O O O O Si O Hf O O O O Hf Hf Hf O O O O O Hf O Hf O Hf O O O O Hf Hf O O Hf O O O Hf Hf Hf O O O O Hf O O Hf O O Hf Hf O O O O O O O O Hf O Hf O O O O Hf O O O Hf Hf O Hf O O Hf O O Tl O Tl O Ac O Ac", "tags": "01011100010100111110101100111011011000000010000101000001101110110101001122121222111121212111222212121112122211222112112212211112111212212221121211111111", "positions_angstrom": [[4.548, 9.423, 6.257], [9.828, 3.402, 9.376], [1.286, 8.733, 8.866], [0.563, 2.401, 9.785], [4.341, 2.464, 11.052], [3.637, 0.173, 10.086], [8.358, 1.677, 8.428], [8.595, 7.397, 7.721], [8.01, 4.345, 7.533], [4.457, 6.118, 10.268], [7.079, 8.586, 5.768], [0.353, 1.309, 10.983], [4.397, 6.359, 8.644], [4.321, 5.8, 7.148], [6.551, 10.179, 13.64], [2.706, 2.925, 13.993], [8.733, 8.563, 10.135], [8.146, 4.818, 12.018], [9.337, 5.756, 11.468], [0.946, 1.65, 8.41], [9.345, 7.372, 9.144], [2.76, 8.645, 8.179], [5.978, 1.291, 9.657], [5.179, 2.19, 12.422], [8.089, 6.135, 5.542], [7.242, 4.876, 6.188], [7.353, 9.132, 12.604], [4.343, 1.521, 9.695], [6.088, 0.834, 12.518], [6.336, 0.711, 5.286], [4.74, 7.526, 10.903], [2.984, 5.589, 10.816], [6.229, 2.314, 7.325], [5.11, 9.653, 14.133], [2.33, 3.987, 12.821], [0.662, 1.818, 6.799], [0.393, 9.435, 6.192], [3.767, 2.085, 8.259], [6.037, 2.273, 5.727], [2.039, 2.406, 6.223], [8.977, 3.139, 7.996], [6.831, 1.205, 8.326], [0.726, 10.32, 11.578], [0.237, 0.528, 5.893], [6.647, 10.227, 7.704], [4.456, 2.57, 5.586], [3.451, 2.866, 6.842], [8.694, 8.679, 11.784], [1.895, 8.942, 5.75], [1.865, 4.576, 11.392], [9.952, 2.892, 6.714], [6.951, 3.549, 5.216], [3.434, 4.455, 7.124], [9.718, 8.455, 5.598], [8.378, 7.651, 6.134], [6.185, 3.39, 12.693], [1.718, 3.397, 10.3], [3.227, 8.516, 6.605], [9.804, 9.788, 12.184], [0.364, 5.222, 11.692], [1.603, 1.828, 14.323], [3.613, 6.975, 6.277], [6.055, 5.876, 13.342], [5.685, 5.13, 10.763], [6.135, 9.835, 6.207], [8.997, 5.999, 9.91], [0.512, 7.299, 9.043], [1.813, 10.111, 12.729], [0.296, 9.447, 7.805], [5.799, 5.492, 6.582], [6.502, 4.882, 12.159], [1.266, 9.392, 10.333], [1.463, 0.199, 21.254], [5.298, 8.953, 20.775], [4.711, 6.042, 16.564], [0.095, 0.203, 22.727], [6.546, 7.325, 19.129], [9.3, 1.948, 22.355], [1.463, 7.199, 21.253], [9.3, 8.947, 22.357], [1.731, 5.482, 17.163], [1.004, 2.234, 16.93], [6.29, 1.963, 17.017], [4.019, 7.084, 18.797], [5.343, 7.202, 22.733], [7.78, 7.508, 17.429], [8.155, 0.198, 22.783], [5.282, 5.54, 18.569], [2.575, 1.949, 20.971], [0.342, 5.475, 18.649], [4.067, 3.921, 18.497], [7.405, 4.02, 15.467], [0.096, 7.202, 22.728], [8.155, 3.699, 22.782], [4.048, 8.948, 22.358], [6.712, 7.199, 21.26], [8.753, 1.611, 17.599], [0.048, 5.455, 20.77], [5.092, 8.86, 18.702], [7.823, 1.949, 20.971], [6.141, 0.231, 19.014], [8.81, 9.366, 17.664], [7.716, 3.507, 17.35], [1.463, 3.699, 21.254], [6.335, 5.686, 15.303], [8.155, 7.198, 22.784], [5.344, 0.201, 22.732], [7.824, 5.45, 20.97], [4.052, 2.029, 13.591], [5.09, 2.065, 18.63], [7.826, 8.948, 20.971], [5.344, 3.701, 22.734], [4.047, 5.448, 22.36], [7.048, 5.5, 17.489], [1.336, 3.638, 19.13], [4.048, 1.948, 22.36], [7.377, 0.21, 16.94], [7.668, 7.095, 15.518], [0.049, 8.953, 20.771], [5.297, 5.454, 20.776], [6.523, 3.607, 19.091], [0.095, 3.7, 22.726], [2.903, 3.7, 22.782], [9.474, 4.011, 18.196], [3.576, 1.629, 17.445], [0.001, 2.044, 18.561], [3.558, 9.244, 17.556], [6.712, 0.198, 21.26], [0.826, 0.207, 19.036], [6.3, 8.972, 17.079], [9.516, 6.939, 18.211], [2.903, 0.199, 22.782], [2.851, 7.322, 16.99], [0.048, 1.954, 20.769], [2.576, 8.949, 20.967], [3.138, 3.75, 15.314], [9.299, 5.449, 22.356], [6.712, 3.699, 21.26], [5.297, 1.954, 20.776], [2.554, 3.45, 17.171], [1.101, 8.578, 16.844], [2.902, 7.199, 22.781], [0.135, 8.845, 18.511], [2.575, 5.449, 20.969], [7.462, 0.155, 14.912], [0.514, 7.3, 14.575], [9.198, 7.194, 12.266], [9.69, 2.203, 13.965], [1.336, 7.257, 19.166], [3.946, 9.314, 11.911], [2.949, 7.976, 15.152], [2.952, 10.409, 15.495]]}, "structure_after_r2SCAN": {"cell_angstrom": [10.5, 10.5, 28.0], "elements": "O O Si Si O O O O O Si O O O Si Si Si O O Si O Si O O Si O Si O Si O O O O O O O Si Si O Si O Si Si Si O O O Si Si O Si O O O O Si O O Si O O O O O O Si O O O O O Si O Hf O O O O Hf Hf Hf O O O O O Hf O Hf O Hf O O O O Hf Hf O O Hf O O O Hf Hf Hf O O O O Hf O O Hf O O Hf Hf O O O O O O O O Hf O Hf O O O O Hf O O O Hf Hf O Hf O O Hf O O Tl O Tl O Ac O Ac", "tags": "01011100010100111110101100111011011000000010000101000001101110110101001122121222111121212111222212121112122211222112112212211112111212212221121211111111", "positions_angstrom": [[4.548, 9.423, 6.257], [9.826, 3.431, 9.364], [1.286, 8.733, 8.866], [0.632, 2.514, 9.74], [4.527, 2.808, 10.882], [3.556, 0.444, 10.443], [8.358, 1.677, 8.428], [8.595, 7.397, 7.721], [8.01, 4.345, 7.533], [4.442, 6.361, 10.238], [7.079, 8.586, 5.768], [0.501, 1.459, 10.979], [4.397, 6.359, 8.644], [4.321, 5.8, 7.148], [6.723, 10.626, 13.482], [2.692, 3.267, 13.741], [8.757, 8.692, 10.038], [8.092, 4.941, 11.998], [9.265, 5.915, 11.445], [0.946, 1.65, 8.41], [9.344, 7.438, 9.124], [2.76, 8.645, 8.179], [5.947, 1.228, 9.637], [5.182, 2.527, 12.337], [8.089, 6.135, 5.542], [7.242, 4.876, 6.188], [7.373, 9.486, 12.431], [4.346, 1.618, 9.746], [6.305, 1.356, 12.459], [6.336, 0.711, 5.286], [4.8, 7.794, 10.759], [2.894, 5.967, 10.716], [6.229, 2.314, 7.325], [5.326, 10.136, 14.088], [2.44, 4.376, 12.62], [0.662, 1.818, 6.799], [0.393, 9.435, 6.192], [3.767, 2.085, 8.259], [6.037, 2.273, 5.727], [2.039, 2.406, 6.223], [8.977, 3.139, 7.996], [6.831, 1.205, 8.326], [0.806, 10.44, 11.529], [0.237, 0.528, 5.893], [6.647, 10.227, 7.704], [4.456, 2.57, 5.586], [3.451, 2.866, 6.842], [8.686, 8.88, 11.67], [1.895, 8.942, 5.75], [1.829, 4.868, 11.223], [9.952, 2.892, 6.714], [6.951, 3.549, 5.216], [3.434, 4.455, 7.124], [9.718, 8.455, 5.598], [8.378, 7.651, 6.134], [5.899, 3.868, 12.867], [1.72, 3.636, 10.175], [3.227, 8.516, 6.605], [9.843, 9.933, 12.068], [0.306, 5.402, 11.624], [1.472, 2.305, 14.051], [3.613, 6.975, 6.277], [6.192, 6.414, 13.133], [5.648, 5.358, 10.734], [6.135, 9.835, 6.207], [8.913, 6.096, 9.892], [0.512, 7.299, 9.043], [1.759, 10.219, 12.8], [0.296, 9.447, 7.805], [5.799, 5.492, 6.582], [6.455, 5.188, 12.118], [1.286, 9.442, 10.316], [1.708, 0.779, 20.945], [5.543, 9.533, 20.466], [4.979, 6.556, 16.237], [0.339, 0.783, 22.418], [6.822, 7.893, 18.832], [9.545, 2.529, 22.046], [1.707, 7.779, 20.944], [9.545, 9.528, 22.048], [2.029, 6.022, 16.856], [1.341, 2.667, 16.684], [6.588, 2.541, 16.712], [4.304, 7.626, 18.467], [5.588, 7.782, 22.424], [8.072, 8.08, 17.136], [8.4, 0.779, 22.474], [5.561, 6.101, 18.269], [2.82, 2.529, 20.662], [0.638, 6.057, 18.324], [4.374, 4.476, 18.184], [7.774, 4.603, 15.17], [0.34, 7.782, 22.419], [8.399, 4.28, 22.472], [4.292, 9.528, 22.049], [6.956, 7.779, 20.95], [9.037, 2.177, 17.308], [0.292, 6.035, 20.461], [5.35, 9.409, 18.372], [8.068, 2.53, 20.662], [6.419, 0.793, 18.719], [9.104, 9.935, 17.38], [8.023, 4.069, 17.046], [1.707, 4.279, 20.945], [6.655, 6.24, 15.037], [8.399, 7.778, 22.475], [5.588, 0.781, 22.423], [8.068, 6.03, 20.661], [3.931, 2.201, 13.355], [5.399, 2.629, 18.324], [8.07, 9.529, 20.662], [5.588, 4.281, 22.424], [4.292, 6.029, 22.05], [7.32, 6.068, 17.192], [1.612, 4.204, 18.826], [4.293, 2.528, 22.051], [7.66, 0.764, 16.665], [7.944, 7.686, 15.228], [0.293, 9.534, 20.462], [5.542, 6.034, 20.467], [6.826, 4.187, 18.799], [0.339, 4.281, 22.417], [3.147, 4.28, 22.472], [9.786, 4.577, 17.864], [3.848, 2.148, 17.247], [0.266, 2.606, 18.265], [3.884, 9.705, 17.126], [6.957, 0.778, 20.951], [1.105, 0.769, 18.758], [6.604, 9.525, 16.812], [9.828, 7.506, 17.853], [3.148, 0.779, 22.473], [3.193, 7.816, 16.545], [0.292, 2.534, 20.46], [2.821, 9.53, 20.658], [3.281, 4.048, 15.038], [9.544, 6.029, 22.047], [6.956, 4.28, 20.95], [5.541, 2.535, 20.466], [2.826, 3.973, 16.929], [1.394, 9.208, 16.512], [3.147, 7.779, 22.472], [0.431, 9.409, 18.185], [2.82, 6.03, 20.66], [7.761, 0.61, 14.667], [0.621, 8.015, 14.198], [9.087, 7.369, 12.201], [9.556, 2.626, 13.404], [1.598, 7.829, 18.873], [3.987, 9.305, 12.185], [3.16, 8.37, 14.704], [2.857, 11.03, 15.321]]}, "run_times": ["melt and quench of 2 cells with the learned potential PET-MAD, 64 runs (152 atoms): 2,760 to 8,044 s each on 4 vCPUs (AMD EPYC).", "r²SCAN relaxation, 127 runs (152 atoms): 263 to 1,882 s each on 16 vCPUs (AMD EPYC, Intel Xeon).", "HSE06 single point, 4 runs (152 atoms): 665 to 1,235 s each on 16 vCPUs (AMD EPYC, Intel Xeon)."]}